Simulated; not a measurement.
{"material": "amorphous Cu₆₆Ir₂₀Al₈Zr₆", "family": "amorphous metals", "design": {"base": "Cu", "second": "Al", "second_percent": 8, "third": "Ir", "third_percent": 20, "fourth": "Zr", "fourth_percent": 6}, "nominal_atomic_percent": {"Al": 8.0, "Cu": 66.0, "Ir": 20.0, "Zr": 6.0}, "method": "The learned potential PET-MAD-S 1.6 cooled 6 melts of about 100 atoms (starting temperature 2200 to 2400 K) at 24 to 77 K/ps, with its pressure corrected to DFT's, to 45% of their starting temperature, and then to 300 K in a few ps. r²SCAN then relaxed each glass's atoms and volume at 0 K. So fast a quench leaves more disorder than a real glass has, and the composition may really crystallise or unmix. VASP then calculated the cells in r²SCAN at one k-point, without spin. A cell counts as relaxed if no force is over 0.15 eV/Å. A learned potential proposes how the ions follow a strain, and directions in which it slides are pinned. That can leave one cell's modulus a fifth too high. The moduli are Voigt's averages, an upper bound. Neighbours are counted within the mean of their solid-angle shells, and their means are over the atoms. The mean bond length averages each kind of bond's median. In the list of neighbours alone, the pairs of Zr with any metal are instead counted up to the first minimum in each pair's radial distribution function, pooled over our metallic glasses: 3.84 Å for Al–Zr, 3.82 Å for Cu–Zr, 3.94 Å for Ir–Zr and 4.18 Å for Zr–Zr. Those minima are broad, and cutoffs that were 0.1 Å shorter would lower the count around Zr by 3%. The longest of those pairs needn't touch. The solid-angle shells leave out a large atom's furthest neighbours, so the mean coordination number is under this list's average of 12.4, and the mean bond length is shorter than it would be over this list's pairs. Counts up to those minima weren't in the check against measurements. The formation energy is from the elements' crystals and molecules, whose runs had their own cutoff and k-meshes, with no correction.", "check_against_measurements": {"summary": "Against measurements on amorphous metals, this method's mean error, and its root-mean-square error in a change, were: density 3% high and 9% (31 cases); Young's modulus 9% low and 17% (58 cases, and 2 with no value). Over amorphous materials of all sorts, they were 1% high and 2% for 50 bond lengths, and 1% high and 13% for 53 coordination numbers. No formation energy or thermal conductivity was compared. Magnetisations were compared almost only for alloys rich in Fe, Co and Ni. The spins start parallel, so a dilute alloy can keep a moment here and really be no ferromagnet, as Co₄₅Y₅₅ did, with 0.12 T.", "properties": {"density": {"bar": "missed, with an error in a change of 9%, against a bar of 5.5% and 80% for predicting no change", "least_change_taken_as_resolved": "10%"}, "Young's modulus": {"bar": "missed, with an error in a change of 17% (20% among films), against a bar of 11% and 81% for predicting no change", "least_change_taken_as_resolved": "22%"}}}, "caution": "Some of these results are doubtful; see the notes after them.", "density_g_per_cm3": {"mean": 11.096, "standard_error": 0.011, "cells": 6}, "youngs_modulus_gpa": null, "mean_coordination": {"mean": 12.107, "standard_error": 0.021, "cells": 6}, "mean_bond_length_angstrom": {"mean": 2.63, "standard_error": 0.001, "cells": 6}, "formation_energy_ev_per_atom": {"mean": -0.111, "standard_error": 0.002, "cells": 6}, "reuss_lower_bound_on_youngs_modulus_gpa": null, "neighbours": {"Al": {"Al": {"number": 0.542, "median_distance_angstrom": 3.041}, "Cu": {"number": 7.208, "median_distance_angstrom": 2.624}, "Ir": {"number": 3.833, "median_distance_angstrom": 2.583}, "Zr": {"number": 0.958, "median_distance_angstrom": 3.194}}, "Cu": {"Al": {"number": 0.874, "median_distance_angstrom": 2.624}, "Cu": {"number": 8.323, "median_distance_angstrom": 2.542}, "Ir": {"number": 2.063, "median_distance_angstrom": 2.648}, "Zr": {"number": 0.793, "median_distance_angstrom": 2.973}}, "Ir": {"Al": {"number": 1.533, "median_distance_angstrom": 2.583}, "Cu": {"number": 6.808, "median_distance_angstrom": 2.648}, "Ir": {"number": 2.367, "median_distance_angstrom": 2.758}, "Zr": {"number": 1.667, "median_distance_angstrom": 2.791}}, "Zr": {"Al": {"number": 1.278, "median_distance_angstrom": 3.194}, "Cu": {"number": 8.722, "median_distance_angstrom": 2.973}, "Ir": {"number": 5.556, "median_distance_angstrom": 2.791}, "Zr": {"number": 1.056, "median_distance_angstrom": 3.449}}}, "notes_on_the_results": {"known_limit": "A later test found that the cells of amorphous Cu₆₆Ir₂₀Al₈Zr₆ have partly unmixed. On average, Cu is 81% of the atoms in a cell's richer half and 49% in the other, where a random mix would give about 74% and 58%. The means over the cells may therefore depend on their size, and needn't be a uniform film's.", "why_null": "Values of youngs_modulus_gpa and reuss_lower_bound_on_youngs_modulus_gpa that aren't known to be sound are left out.", "remarks": ["2 of the 6 melts showed Bragg peaks at first, and ended amorphous only when cooled again, faster.", "Cell 4 gave no elastic constants. They came out unstable, which this method's noise can cause."]}, "run_times": ["melt and quench on the learned potential PET-MAD-S 1.6 (with VASP's single points, to correct its pressure), 6 runs (100 atoms): 6,209 to 14,435 s each on 4 vCPUs (AMD EPYC).", "r²SCAN relaxation in VASP, 6 runs (100 atoms): 825 to 2,713 s each on 16 vCPUs (AMD EPYC, Intel Xeon).", "r²SCAN elastic constants in VASP, 5 runs (100 atoms): 1,253 to 1,588 s each on 16 vCPUs (AMD EPYC, Intel Xeon).", "r²SCAN elastic constants in VASP, with no result: 2,036 s on 16 vCPUs (AMD EPYC)."]}